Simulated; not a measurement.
{"property": "core-level binding energies and their shifts (XPS)", "surface": "α-cristobalite SiO₂(101) with 4.9 single silanols per nm²", "species": "What this step leaves on the surface.", "step": "First ligand exchange, on α-cristobalite SiO₂(101) with 4.9 single silanols per nm²: SiH(NMe₂)₃ binds at O–H and loses NMe₂ as HNMe₂", "equation": "O–H* + SiH(NMe₂)₃ → O–SiH(NMe₂)₂* + HNMe₂", "notation": "A star marks what is bound to the surface. NMe₂ is dimethylamido.", "molecules": ["SiH(NMe₂)₃, tris(dimethylamino)silane (3DMAS)", "HNMe₂, dimethylamine"], "structure_from": "r²SCAN+rVV10 in our DFT code relaxed it, after a search with a learned potential. In that functional the step's energy is -1.23 eV, where a negative one is downhill. That doesn't show that the step occurs, and the product may have lower forms.", "series": ["Core levels after a step on several surfaces: SiH(NMe₂)₃ binds at X–H and loses NMe₂ as HNMe₂, changing the surface", "Core levels after a step on α-cristobalite SiO₂(101) with 4.9 single silanols per nm²: SiHL₃ binds at O–H and loses L as HL, changing the ligand L", "Core levels after a step on α-cristobalite SiO₂(101) with 4.9 single silanols per nm²: a precursor of Si binds at O–H and loses NMe₂ as HNMe₂, changing the rest of the precursor", "Core levels after a step on α-cristobalite SiO₂(101) with 4.9 single silanols per nm²: SiH(NMe₂)₃ binds at O–H and loses L as HL, changing which ligand L reacts", "Core levels after a step on α-cristobalite SiO₂(101) with 4.9 single silanols per nm²: SiH(NMe₂)₃ loses one NMe₂ after another, the first as it arrives from the gas, changing the number of ligands already lost"], "slab": "The slab was cut from the bulk crystal, with two sheets of tetrahedra. Its lowest layers are held at the bulk's places, and their cut bonds are capped with H. Its top was annealed with the learned potential PET-MAD-S 1.6, and r²SCAN+rVV10 then chose among several forms. Here its cell has 64 O, 33 Si, 28 H, 4 C and 2 N in all, on 1.63 nm², which makes 0.61 of the added species per nm².", "definition": "A binding energy is the energy that takes one electron out of that atom's core shell, with the other electrons relaxed and the nuclei held, as in the main line of an X-ray photoelectron spectrum (XPS). It counts from the clean face's vacuum level, with the substrate's own lines held where they are on the clean face, as spectra are aligned in practice. A measured spectrum counts from the sample's Fermi level, and so lies several eV lower, so it's the distances between the lines here, the substrate's included, that compare with one. A shift is this line less the other, so that a positive one is a higher binding energy. Its initial-state part is the change in the depth of the shell's Kohn–Sham level without a hole, and its final-state part is the rest, which is negative where the hole is better screened. Satellites, multiplets and vibrations are left out.", "method": "Plane-wave PAW DFT in VASP 6.6.1, in r²SCAN, HSE06 and PBEsol, all on that one structure, with a cutoff of 450 eV, real-space projectors, Gaussian smearing of 0.05 eV, the Γ point, and the Coulomb kernel cut off across the vacuum. The PAW files are O, Si_GW, H, C and N_GW. Each energy is the difference of two self-consistent total energies, with and without the hole (ΔSCF). The hole is spherical and has no spin, and the rest of the core is frozen. The runs have no spin. The electron leaves the slab. Our own classical correction turns the thin slab, with a hole in every cell, into a thick solid with one hole. It treats the hole as a charge in a layered dielectric (after Komsa and Pasquarello, Phys. Rev. Lett. 110, 095505, 2013), whose permittivity is the slab's own answer to a field in r²SCAN. With a hole the bands' fillings are held, with few or no empty bands, so VASP's warnings of too few bands and of their order are expected. The energy is minimised until a step gains under 3 meV, or for at most 16 steps (twice, if those still gain over 30), in PBEsol from the ground state's orbitals, and then in each other functional from the last one's. That aims at the state which grows out of the ground state, though where the hole pulls an empty level down, electrons can drift into it. Charges are Bader's, from critic2, and count the hole's own. They're only a rough guide to a shift, since a hole makes its atom's basin swell, and the border between two atoms of one element moves easily. So a species' gain of Bader electrons overstates what the hole draws from the slab, most of all where its atom is bonded to the surface. A bond here is a distance within about 0.4 Å of the sum of two covalent radii. For H that is 0.3 Å, so a line's fragment may be named without an H that bridges to the surface.", "scale": "The calculation gives only differences, so each functional is made to match one measured line of each element, which no shift depends on: Si 2p3/2 at 107.1 eV in SiH4 gas (our estimate from the 107.3 eV that Ozaki et al., 2016 give for Si 2p, which we take for the doublet's centre); N 1s at 405.52 eV in NH3 gas (as given by Jana and Herbert, 2023); C 1s at 290.84 eV in CH4 gas (as given by Wang and Chong, 2025); O 1s at 539.9 eV in H2O gas (as given by Ozaki et al., 2016).", "known_errors": "Our lab check was on OH, water and small molecules on oxides, half of them on TiO₂. r²SCAN missed 14 measured shifts between two lines of one element in one sample by 0.30 eV on average, or 11% of their mean size (HSE06 by 0.31 eV and PBEsol by 0.29 eV), and by 1.1 at most, and had the right sign in 14 of the 14 of 0.2 eV or more. It missed 4 distances between lines of unlike elements by 0.34 eV on average, or 0.16% (HSE06 by 0.26 eV and PBEsol by 0.53 eV), and by 0.5 at most. That met our own marks. It had no case like this one, with such a species on this sort of substrate, so these values' errors may be larger. On the molecules by which we chose the PAW files, r²SCAN's shifts differed on average from those of all-electron PySCF, whose whole core relaxes, by 0.18 eV for Si (7%; 6 molecules; 0.11 eV in the final-state part alone), 0.04 eV for N (1%; 8 molecules; 0.02 eV in the final-state part alone), 0.05 eV for C (1%; 10 molecules; 0.03 eV in the final-state part alone) and 0.03 eV for O (2%; 8 molecules; 0.05 eV in the final-state part alone). In tests on a few insulators and semiconductors, a line moved by 0.03 eV on average and 0.16 at most with the holes twice as far apart, at the same coverage (21 holes, in PBEsol); by 0.03 eV on average and 0.10 at most with a thicker slab (9 holes, in PBEsol); by 0.01 eV on average and 0.08 at most with a finer k-mesh (15 holes, in PBEsol); by 0.03 eV on average and 0.13 at most with a cutoff of 600 eV and exact projectors (9 holes, in r²SCAN). Between our thin slabs of one compound, the distance of the substrate's own lines from each other varies by up to about 0.4 eV (0.7 in SrTiO₃). No shift of a surface species from a free molecule was checked against measurements, and such a one also has the error of the face's vacuum level. The lines are for this coverage, and include the field of the species in the other cells. In three PBEsol tests outside metals, a quarter of the coverage moved a line by 0.14 to 0.37 eV, or 14 to 27% of the species' change to the vacuum level. A line also depends on its structure: bonds 0.02 Å shorter moved one molecule's Hf 4f by 0.22 eV.", "substrate": {"about": "Its own lines are of a hole on one atom near the clean slab's middle, which is only 4 Å under its outermost atoms, moved by their initial-state shifts to the mean of that element's atoms there.", "binding_energy_eV": {"Si 2p3/2": {"r²SCAN": 108.64, "HSE06": 108.69, "PBEsol": 108.4}, "O 1s": {"r²SCAN": 537.97, "HSE06": 537.95, "PBEsol": 537.94}}, "electronic_permittivity_in_the_slab's_middle_in_r²SCAN": 2.2, "change_of_the_vacuum_level_from_the_clean_face's_in_r²SCAN_eV": -0.6}, "lines": [{"line": "Si 2p3/2", "atom": "Si1", "which_is": "Si in C4H13N2Si, bonded to H and 2 N, and to O of the surface", "atoms_like_it_with_itself": 1, "bond_lengths_ang": {"H": [1.48], "N": [1.69, 1.76], "surface O": [1.62]}, "height_over_the_clean_face's_outermost_heavy_atom_ang": 1.6, "binding_energy_eV": {"r²SCAN": 107.3, "HSE06": 107.34, "PBEsol": 107.17}, "shifts": [{"from": "the substrate's own line", "eV": {"r²SCAN": -1.35, "HSE06": -1.35, "PBEsol": -1.24}, "initial-state_part_in_r²SCAN_eV": -1.1, "final-state_part_in_r²SCAN_eV": -0.25}, {"from": "free SiH(NMe2)3's Si bonded to H and 3 N", "eV": {"r²SCAN": 1.14, "HSE06": 1.14, "PBEsol": 1.08}, "initial-state_part_in_r²SCAN_eV": 1.54, "final-state_part_in_r²SCAN_eV": -0.4}], "in_r²SCAN": {"bader_charge_without_and_with_the_hole_e": [3.01, 2.86], "species'_gain_of_bader_electrons_with_the_hole": 0.21, "correction_for_the_hole's_images_already_included_eV": 2.25}}, {"line": "N 1s", "atom": "N2", "which_is": "N in C4H13N2Si, bonded to 2 C and Si", "atoms_like_it_with_itself": 1, "bond_lengths_ang": {"C": [1.45, 1.45], "Si": [1.69]}, "height_over_the_clean_face's_outermost_heavy_atom_ang": 2.2, "binding_energy_eV": {"r²SCAN": 404.25, "HSE06": 404.29, "PBEsol": 404.38}, "shifts": [{"from": "free SiH(NMe2)3's N bonded to 2 C and Si", "eV": {"r²SCAN": 0.51, "HSE06": 0.5, "PBEsol": 0.47}, "initial-state_part_in_r²SCAN_eV": 0.99, "final-state_part_in_r²SCAN_eV": -0.48}], "in_r²SCAN": {"bader_charge_without_and_with_the_hole_e": [-1.58, -1.34], "species'_gain_of_bader_electrons_with_the_hole": 0.08, "correction_for_the_hole's_images_already_included_eV": 2.3}}, {"line": "N 1s", "atom": "N3", "which_is": "N in C4H13N2Si, bonded to 2 C and Si", "atoms_like_it_with_itself": 1, "bond_lengths_ang": {"C": [1.47, 1.47], "Si": [1.76]}, "hydrogen_bonds": ["accepted from O, 1.60 Å from the H"], "height_over_the_clean_face's_outermost_heavy_atom_ang": 1.7, "binding_energy_eV": {"r²SCAN": 404.49, "HSE06": 404.55, "PBEsol": 404.62}, "shifts": [{"from": "free SiH(NMe2)3's N bonded to 2 C and Si", "eV": {"r²SCAN": 0.75, "HSE06": 0.76, "PBEsol": 0.71}, "initial-state_part_in_r²SCAN_eV": 1.4, "final-state_part_in_r²SCAN_eV": -0.65}], "in_r²SCAN": {"bader_charge_without_and_with_the_hole_e": [-1.51, -1.32], "species'_gain_of_bader_electrons_with_the_hole": 0.13, "correction_for_the_hole's_images_already_included_eV": 2.26}}, {"line": "C 1s", "atom": "C4", "which_is": "C in C4H13N2Si, bonded to 3 H and N", "atoms_like_it_with_itself": 4, "bond_lengths_ang": {"H": [1.09, 1.09, 1.1], "N": [1.47]}, "height_over_the_clean_face's_outermost_heavy_atom_ang": 1.6, "binding_energy_eV": {"r²SCAN": 291.21, "HSE06": 291.23, "PBEsol": 291.15}, "shifts": [{"from": "free SiH(NMe2)3's C bonded to 3 H and N", "eV": {"r²SCAN": 0.08, "HSE06": 0.09, "PBEsol": 0.04}, "initial-state_part_in_r²SCAN_eV": 0.72, "final-state_part_in_r²SCAN_eV": -0.64}], "in_r²SCAN": {"bader_charge_without_and_with_the_hole_e": [0.4, -0.78], "species'_gain_of_bader_electrons_with_the_hole": 0.08, "range_of_the_like_atoms'_initial-state_shifts_from_this_one_eV": [-0.07, 0.25], "correction_for_the_hole's_images_already_included_eV": 2.25}}, {"line": "O 1s", "atom": "O5", "which_is": "surface O bonded to Si, and to Si of the species", "atoms_like_it_with_itself": 1, "bond_lengths_ang": {"Si": [1.61], "species Si": [1.62]}, "height_over_the_clean_face's_outermost_heavy_atom_ang": 0.0, "binding_energy_eV": {"r²SCAN": 537.82, "HSE06": 537.78, "PBEsol": 537.82}, "shifts": [{"from": "the substrate's own line", "eV": {"r²SCAN": -0.15, "HSE06": -0.18, "PBEsol": -0.12}, "initial-state_part_in_r²SCAN_eV": -0.11, "final-state_part_in_r²SCAN_eV": -0.04}], "in_r²SCAN": {"bader_charge_without_and_with_the_hole_e": [-1.63, -0.91], "correction_for_the_hole's_images_already_included_eV": 2.13}}], "agreement_of_the_functionals": {"shifts_whose_sign_they_agree_on": 5, "shifts_whose_sign_they_disagree_on": 0, "other_shifts_within_0.1_eV_of_zero_in_one_or_more": 1, "their_mean_span": "0.06 eV, or 9% of the shifts' mean size"}, "clean_face's_top_atoms'_binding_energies_in_r²SCAN_eV": ["O bonded to H and Si, 0.3 Å deep: 538.52", "Si bonded to 4 O, 1.4 Å deep: 108.74", "O bonded to 2 Si, 1.3 Å deep: 538.13", "Si bonded to 4 O, 1.8 Å deep: 108.64", "O bonded to 2 Si, 1.9 Å deep: 538.04", "Si bonded to 4 O, 2.3 Å deep: 108.73", "O bonded to 2 Si, 2.9 Å deep: 537.98", "Si bonded to 4 O, 2.9 Å deep: 108.63"], "structure": {"about": "In Å, with z along the outward normal. The atoms with lines are numbered, and the rest of the species and the slab's nearest atoms follow.", "cell_ang": [[12.857, 0.0, 0.0], [-2.052, 12.692, 0.0], [0.0, 0.0, 23.0]], "atoms": ["Si1 0.00 0.00 0.00", "N2 0.10 1.59 0.59", "N3 -1.63 -0.66 0.07", "C4 -1.68 -2.14 0.01", "O5 0.43 -0.10 -1.56", "H 0.89 -0.86 0.81", "C -2.51 -0.15 1.12", "H -1.00 -2.51 -0.75", "H -2.69 -2.46 -0.25", "H -1.41 -2.59 0.97", "H -3.54 -0.47 0.93", "H -2.48 0.94 1.13", "H -2.22 -0.51 2.12", "C 0.40 1.86 1.98", "C -0.30 2.77 -0.15", "H 0.74 0.95 2.48", "H -0.47 2.24 2.52", "H 1.20 2.60 2.06", "H 0.51 3.51 -0.16", "H -0.53 2.53 -1.19", "H -1.19 3.24 0.28", "H -2.48 -0.35 -1.26", "Si 0.62 0.60 -3.00", "O 0.74 -3.65 -1.85", "O -0.74 1.41 -3.37", "O -3.15 -0.16 -2.01", "O 0.83 -0.54 -4.13", "O 1.85 1.63 -2.94", "H -3.32 1.91 -1.69", "H 1.65 -3.47 -1.57", "O -2.41 -2.40 -3.37", "O -3.46 2.87 -1.65", "O -1.87 4.67 -2.92", "Si -3.14 3.67 -3.03", "Si 0.52 -4.24 -3.34", "O -1.04 -4.57 -3.58", "Si -3.24 -1.00 -3.38", "O 3.02 -1.72 -3.36", "O 0.65 4.90 -3.61", "O 2.41 5.99 -1.92"]}, "run_times": ["the ground state of a slab in VASP, in PBEsol and then r²SCAN and then HSE06, with its answer to a field (131 atoms): 2,086 s on 16 vCPUs (AMD EPYC).", "a core hole of a slab in VASP, in PBEsol and then r²SCAN and then HSE06, 5 runs (131 atoms): 501 to 942 s each on 16 vCPUs (AMD EPYC, Intel Xeon)."]}